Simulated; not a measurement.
{"material": "amorphous SiO₂/largely crystalline HfO₂ with an oxide layer of Ge, at 10.9×10¹⁴ cations/cm²", "family": "thinner and thicker dipole layers between amorphous silica and largely crystalline hafnia", "design": {"dopant": "Ge", "codopant": null, "share": 50, "cations": 12}, "added_cations_1e14_per_cm2": {"Ge": 10.88}, "method": "Learned potentials made this structure. NEP89 quenched the two films, and PET-MAD relaxed them, and then, with every mass set to 25 u, melted the middle of the stack at 5000 K, held it at 3200 K for 4.5 ps, cooled it to 1400 K in 9 ps and then to 100 K, and relaxed it. r²SCAN at 500 eV (PAW, Γ point, dipole correction) then relaxed it for up to 12 steps, towards 0.12 eV/Å. Atoms tagged 0 stayed where the potentials put them, and those tagged 2 moved as one body. The undoped stacks' and crystalline oxides' values were calculated beforehand in the DFT code, with the same PAW files. A threshold shift is the vacuum step of a blank, which is the same stack with a layer of HfO₂, less this stack's. The blank's layer has as many cations as this one. What HSE06 adds to the blank is taken from a blank with eight. No cell was tested for whether bonds still join the silica to the hafnia.", "check_against_measurements": "At this dose the method failed its check. With La, Al and Y, mean shifts from the blank were 0.37 V off, where predicting no shift gives 0.29, though the three came out in the measured order. From the stack with no layer, which wasn't the check's zero, they were 0.20 V off. The measured values were interpolated or scaled from other doses, and the other elements and quantities are unchecked at this one. No measured shift was compared for Ge.", "limits": "There is no silicon channel, gate metal or fixed charge, and the layer was put at the interface by hand. The potentials have no explicit long-range electrostatics. PET-MAD's energies favour large dipoles more than r²SCAN's do, so it probably exaggerates differences between layers. The slab's free faces can set its gap. The melt's height is fixed by an assumed volume for each oxide, which the added thickness mostly repeats.", "note": "This is one small glass. Its step scatters from glass to glass by 0.6 to 1.2 V, depending on the layer, so only the mean of many is a prediction. A state's shares are as the DFT code divides it among the atoms, and another division would give other shares.", "zero_of_the_shifts": "The blank only adds HfO₂ to HfO₂, which should shift nothing, yet its vacuum step lies 0.41 ± 0.05 V from that of the stack with no layer, for an unknown cause. So the zero of these shifts is unsure by about that much, and those from the blank were mostly more negative than the measured ones. This layer's mean shift is negative from the blank and positive from the stack with no layer, so the calculation doesn't show which way it moves a threshold.", "threshold_shift_of_all_cells_V": {"mean": -0.323, "standard_error": 0.074, "cells": 127, "mean_from_the_stack_with_no_layer": 0.088}, "r2SCAN": {"vacuum_step_hafnia_less_silica_eV": -0.622, "slab_gap_eV": 3.616, "highest_filled_state_shares": {"O": 0.93, "Si": 0.0, "Hf": 0.06, "Ge": 0.01}, "lowest_empty_state_shares": {"O": 0.58, "Si": 0.03, "Hf": 0.05, "Ge": 0.34}, "threshold_shift_V": -0.776, "largest_force_left_eV_per_angstrom": 0.101, "dopants": {"Ge": {"effective_coordination_number": 4.28, "oxygen_bond_angstrom": 1.791, "share_of_its_oxygens_on_Si": 0.11, "share_of_its_oxygens_on_Hf": 0.53}}, "Si_O_Si_bridges": 45, "oxygens_on_one_Si": 5, "O_O_bonds": 0}, "structure_from_the_learned_potentials": {"cell_angstrom": [10.5, 10.5, 30.0], "elements": "O Si O O O Si Si Si Si O O Si O O Si O O Si O O O Si O O O O O Si Si Si O O O O O Si O Si O Si O O O Si Si O O O Si Si O O Si O Si O O O O O O Si O O Si O O O O O O Si Hf O O Hf O Hf O Hf O O Hf O Hf O O O O O Hf Hf Hf O O Hf O O O Hf O Hf O Hf O O O O Hf Hf Hf Hf O Hf O O O Hf O O O O O Hf O Hf O O O O Hf O O O O Hf O O O O O Hf O O Ge O O O O O O Ge Ge O O O O O O Ge Ge O Ge Ge O O O Ge Ge O O O O Ge O Ge Ge O O O", "tags": "000101101000011110101101111000110100010111000001100111101000011001010111222211211122221111112221221122221111221112222112212122111112211121222211111111111111111111111111111111111111", "positions_angstrom": [[9.705, 2.914, 5.159], [5.353, 4.503, 6.57], [2.316, 9.972, 5.684], [5.967, 3.818, 10.48], [0.91, 6.389, 7.5], [9.31, 7.688, 12.105], [5.889, 0.263, 11.47], [0.956, 6.766, 5.9], [1.825, 7.241, 11.474], [6.154, 0.969, 7.765], [7.594, 1.298, 5.597], [10.492, 2.656, 8.309], [0.578, 3.699, 7.214], [7.623, 8.942, 9.554], [4.744, 2.763, 10.693], [1.614, 7.333, 9.865], [1.849, 10.248, 10.302], [9.18, 1.547, 5.936], [5.215, 10.185, 10.078], [6.654, 5.392, 6.191], [0.863, 3.7, 11.652], [2.233, 9.996, 11.873], [1.204, 1.643, 8.687], [0.871, 9.911, 12.726], [8.679, 7.603, 13.573], [5.321, 1.738, 11.793], [8.612, 3.707, 11.861], [7.882, 5.614, 7.196], [3.874, 9.891, 6.22], [2.011, 6.292, 8.685], [0.354, 7.313, 12.146], [6.373, 6.364, 9.771], [5.508, 2.968, 6.053], [2.454, 5.807, 11.843], [10.183, 0.298, 5.586], [0.75, 9.684, 6.149], [4.953, 0.424, 5.518], [7.656, 7.325, 9.479], [9.308, 1.839, 7.534], [2.175, 4.427, 11.036], [9.784, 0.074, 9.638], [3.436, 3.476, 11.274], [0.666, 5.363, 5.077], [6.073, 1.426, 6.2], [3.725, 6.947, 6.383], [9.153, 5.271, 6.351], [5.13, 4.514, 8.191], [2.054, 4.835, 9.44], [9.944, 2.971, 11.346], [10.303, 4.247, 5.893], [4.221, 5.457, 5.925], [9.839, 3.059, 9.729], [0.84, 0.118, 9.103], [9.112, 9.39, 11.784], [6.298, 4.801, 9.275], [3.804, 10.355, 7.785], [9.936, 1.491, 12.111], [2.442, 7.147, 5.447], [4.506, 8.368, 6.146], [0.769, 9.697, 7.782], [0.193, 8.203, 5.683], [8.466, 10.053, 10.347], [7.436, 0.599, 10.971], [7.91, 7.113, 7.846], [4.909, 0.551, 8.734], [2.783, 8.458, 11.949], [7.689, 4.542, 8.417], [4.362, 1.972, 9.333], [3.37, 6.848, 7.979], [3.095, 0.616, 12.61], [8.659, 7.014, 10.771], [9.942, 0.06, 12.866], [0.956, 6.607, 24.484], [0.948, 2.605, 22.916], [0.956, 5.13, 23.1], [4.454, 1.353, 24.497], [5.539, 7.955, 16.569], [3.076, 1.379, 14.481], [2.706, 5.457, 24.916], [0.776, 2.673, 20.834], [0.787, 4.096, 19.368], [7.105, 9.651, 15.01], [6.204, 4.017, 23.39], [6.206, 0.205, 24.923], [0.953, 1.35, 24.496], [7.952, 10.384, 23.102], [4.779, 8.891, 18.952], [2.826, 6.531, 20.118], [5.854, 0.164, 17.415], [6.164, 9.084, 21.181], [4.394, 7.866, 20.673], [6.571, 1.214, 15.635], [7.955, 6.606, 24.487], [4.451, 7.854, 22.909], [0.954, 10.385, 23.095], [9.568, 5.272, 19.068], [2.703, 2.647, 24.871], [7.95, 2.607, 22.911], [9.355, 10.264, 14.305], [9.82, 10.371, 19.419], [6.207, 7.896, 24.864], [7.954, 1.355, 24.495], [4.455, 10.382, 23.108], [2.704, 4.015, 23.395], [9.616, 3.838, 21.258], [3.011, 10.445, 17.456], [2.752, 8.899, 21.284], [3.009, 5.214, 17.016], [6.204, 9.268, 23.392], [9.703, 9.271, 23.381], [6.333, 10.491, 19.509], [2.678, 4.739, 18.851], [9.722, 1.336, 20.891], [4.455, 6.601, 24.491], [2.698, 7.899, 24.862], [9.697, 2.651, 24.873], [7.95, 7.856, 22.902], [1.059, 7.744, 20.679], [6.279, 1.376, 21.016], [9.705, 5.462, 24.914], [4.454, 5.13, 23.101], [1.369, 1.051, 19.696], [9.705, 7.902, 24.852], [4.611, 2.646, 20.872], [4.451, 2.603, 22.911], [2.703, 9.268, 23.387], [0.672, 6.326, 18.113], [7.959, 1.228, 19.127], [7.746, 4.175, 19.406], [5.753, 5.89, 18.18], [8.043, 7.79, 20.675], [9.706, 0.207, 24.912], [6.205, 5.455, 24.915], [9.684, 9.065, 21.267], [5.729, 9.733, 12.675], [7.994, 2.513, 20.722], [2.7, 0.205, 24.915], [5.861, 7.3, 13.738], [7.954, 5.134, 23.099], [0.957, 7.856, 22.898], [6.201, 2.648, 24.866], [9.702, 4.019, 23.395], [6.256, 3.866, 21.305], [2.698, 3.424, 21.21], [6.878, 6.95, 17.305], [4.347, 9.702, 15.217], [7.305, 2.762, 16.57], [0.003, 8.401, 15.733], [4.828, 1.845, 15.205], [2.197, 8.283, 16.747], [6.758, 5.528, 15.85], [8.07, 4.234, 16.088], [1.186, 9.782, 16.553], [8.0, 9.274, 19.324], [9.802, 6.579, 20.642], [8.793, 4.133, 14.513], [8.24, 7.671, 16.408], [2.364, 3.218, 14.728], [0.701, 8.898, 19.238], [2.806, 1.184, 18.692], [6.201, 5.092, 19.712], [8.043, 6.766, 18.804], [4.584, 9.38, 17.141], [5.689, 5.69, 14.392], [1.644, 0.335, 15.251], [6.282, 4.506, 13.259], [4.25, 1.024, 19.703], [7.694, 3.448, 13.327], [8.761, 8.665, 15.047], [1.226, 5.883, 15.192], [9.222, 4.859, 17.145], [4.609, 4.209, 19.559], [7.344, 1.841, 13.853], [2.641, 4.811, 15.356], [2.824, 2.808, 18.151], [0.975, 7.002, 16.527], [5.642, 8.929, 14.281], [10.447, 0.095, 17.472], [6.148, 6.548, 20.76], [3.988, 5.512, 14.49]]}, "structure_after_r2SCAN": {"cell_angstrom": [10.5, 10.5, 30.0], "elements": "O Si O O O Si Si Si Si O O Si O O Si O O Si O O O Si O O O O O Si Si Si O O O O O Si O Si O Si O O O Si Si O O O Si Si O O Si O Si O O O O O O Si O O Si O O O O O O Si Hf O O Hf O Hf O Hf O O Hf O Hf O O O O O Hf Hf Hf O O Hf O O O Hf O Hf O Hf O O O O Hf Hf Hf Hf O Hf O O O Hf O O O O O Hf O Hf O O O O Hf O O O O Hf O O O O O Hf O O Ge O O O O O O Ge Ge O O O O O O Ge Ge O Ge Ge O O O Ge Ge O O O O Ge O Ge Ge O O O", "tags": "000101101000011110101101111000110100010111000001100111101000011001010111222211211122221111112221221122221111221112222112212122111112211121222211111111111111111111111111111111111111", "positions_angstrom": [[9.705, 2.914, 5.159], [5.353, 4.503, 6.57], [2.316, 9.972, 5.684], [5.961, 3.824, 10.468], [0.91, 6.389, 7.5], [9.331, 7.745, 12.067], [5.91, 0.284, 11.445], [0.956, 6.766, 5.9], [1.847, 7.272, 11.46], [6.154, 0.969, 7.765], [7.594, 1.298, 5.597], [10.492, 2.656, 8.309], [0.578, 3.699, 7.214], [7.622, 8.962, 9.524], [4.74, 2.769, 10.678], [1.62, 7.342, 9.851], [1.878, 10.219, 10.237], [9.18, 1.547, 5.936], [5.218, 10.185, 10.066], [6.654, 5.392, 6.191], [0.864, 3.765, 11.631], [2.258, 10.02, 11.812], [1.204, 1.643, 8.687], [0.878, 9.965, 12.631], [8.714, 7.695, 13.533], [5.328, 1.752, 11.77], [8.609, 3.8, 11.746], [7.882, 5.614, 7.196], [3.874, 9.891, 6.22], [2.011, 6.292, 8.685], [0.369, 7.356, 12.104], [6.378, 6.376, 9.764], [5.508, 2.968, 6.053], [2.477, 5.839, 11.828], [10.183, 0.298, 5.586], [0.75, 9.684, 6.149], [4.953, 0.424, 5.518], [7.655, 7.346, 9.472], [9.308, 1.839, 7.534], [2.194, 4.46, 11.03], [9.784, 0.102, 9.605], [3.439, 3.49, 11.269], [0.666, 5.363, 5.077], [6.073, 1.426, 6.2], [3.725, 6.947, 6.383], [9.153, 5.271, 6.351], [5.13, 4.514, 8.191], [2.074, 4.84, 9.43], [9.952, 3.051, 11.301], [10.303, 4.247, 5.893], [4.221, 5.457, 5.925], [9.856, 3.132, 9.689], [0.842, 0.12, 9.09], [9.123, 9.445, 11.735], [6.3, 4.811, 9.274], [3.804, 10.355, 7.785], [9.951, 1.57, 12.03], [2.442, 7.147, 5.447], [4.506, 8.368, 6.146], [0.769, 9.697, 7.782], [0.193, 8.203, 5.683], [8.461, 10.085, 10.306], [7.439, 0.648, 10.897], [7.91, 7.113, 7.846], [4.909, 0.551, 8.734], [2.804, 8.486, 11.932], [7.689, 4.542, 8.417], [4.354, 1.973, 9.32], [3.37, 6.848, 7.979], [3.106, 0.688, 12.469], [8.67, 7.05, 10.749], [9.97, 0.147, 12.785], [0.976, 6.82, 24.141], [0.968, 2.818, 22.573], [0.976, 5.343, 22.758], [4.474, 1.566, 24.154], [5.542, 8.124, 16.225], [3.099, 1.539, 14.302], [2.726, 5.67, 24.574], [0.79, 2.846, 20.51], [0.82, 4.229, 19.042], [7.154, 9.791, 14.896], [6.224, 4.229, 23.047], [6.226, 0.418, 24.58], [0.972, 1.563, 24.153], [7.972, 10.597, 22.759], [4.758, 9.023, 18.643], [2.861, 6.686, 19.85], [5.792, 0.304, 17.169], [6.178, 9.268, 20.848], [4.405, 8.008, 20.374], [6.567, 1.349, 15.451], [7.975, 6.819, 24.144], [4.471, 8.067, 22.566], [0.974, 10.598, 22.752], [9.596, 5.403, 18.896], [2.723, 2.86, 24.528], [7.969, 2.82, 22.568], [9.393, 10.401, 14.228], [9.791, 10.564, 19.121], [6.227, 8.109, 24.521], [7.974, 1.568, 24.152], [4.475, 10.594, 22.765], [2.724, 4.228, 23.052], [9.611, 4.066, 20.863], [2.977, 10.63, 17.21], [2.772, 9.078, 20.936], [2.978, 5.395, 16.797], [6.224, 9.481, 23.049], [9.723, 9.484, 23.038], [6.33, 10.65, 19.214], [2.71, 4.891, 18.632], [9.71, 1.552, 20.57], [4.475, 6.814, 24.149], [2.718, 8.112, 24.519], [9.717, 2.864, 24.53], [7.97, 8.069, 22.559], [1.085, 7.942, 20.309], [6.294, 1.562, 20.701], [9.725, 5.674, 24.572], [4.474, 5.343, 22.758], [1.396, 1.213, 19.457], [9.725, 8.115, 24.509], [4.629, 2.815, 20.545], [4.471, 2.816, 22.568], [2.723, 9.48, 23.044], [0.701, 6.549, 17.976], [7.951, 1.384, 18.81], [7.705, 4.336, 19.05], [5.636, 6.255, 18.025], [8.055, 7.973, 20.371], [9.726, 0.42, 24.569], [6.224, 5.668, 24.572], [9.704, 9.282, 20.915], [5.789, 9.757, 12.636], [7.982, 2.695, 20.382], [2.72, 0.418, 24.572], [5.943, 7.371, 13.605], [7.974, 5.347, 22.756], [0.976, 8.069, 22.555], [6.221, 2.86, 24.523], [9.722, 4.231, 23.053], [6.273, 4.047, 20.986], [2.72, 3.639, 20.847], [6.86, 7.106, 17.08], [4.342, 9.871, 15.021], [7.346, 2.88, 16.369], [0.04, 8.555, 15.629], [4.84, 2.03, 15.023], [2.28, 8.45, 16.528], [6.788, 5.624, 15.76], [8.156, 4.346, 15.957], [1.215, 9.955, 16.369], [7.996, 9.422, 18.981], [9.825, 6.786, 20.388], [8.812, 4.263, 14.353], [8.257, 7.819, 16.281], [2.35, 3.381, 14.513], [0.72, 9.112, 18.883], [2.818, 1.355, 18.449], [6.21, 5.301, 19.44], [8.023, 6.858, 18.581], [4.504, 9.517, 16.889], [5.72, 5.781, 14.275], [1.656, 0.487, 15.032], [6.279, 4.575, 13.159], [4.25, 1.147, 19.457], [7.697, 3.54, 13.21], [8.798, 8.819, 14.952], [1.242, 6.078, 14.991], [9.371, 4.954, 16.947], [4.664, 4.362, 19.229], [7.374, 1.918, 13.674], [2.626, 4.969, 15.144], [2.886, 2.966, 17.894], [1.048, 7.164, 16.37], [5.69, 8.959, 14.276], [10.456, 0.338, 17.208], [6.179, 6.714, 20.552], [4.015, 5.645, 14.327]]}, "run_times": ["melt and quench of 2 cells with the learned potential PET-MAD, 64 runs (180 atoms): 3,212 to 9,440 s each on 4 vCPUs (AMD EPYC, Intel Xeon).", "r²SCAN relaxation, 128 runs (180 atoms): 86 to 940 s each on 16 vCPUs (AMD EPYC, Intel Xeon).", "HSE06 single point, 4 runs (180 atoms): 495 to 1,134 s each on 16 vCPUs (AMD EPYC)."]}